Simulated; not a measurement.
{"formula": "La2Rh9B6", "space_group": "P6/mmm", "property": "electric field gradients and quadrupole couplings", "method": {"name": "r²SCAN", "program": "dft", "known_error": "In our tests on 74 crystals, 83 quadrupole couplings of various elements lay typically 10% from the measured ones, and within 25% four times in five, though small ones can be far off."}, "notes": ["The gradients are for atoms at rest. Vzz is the tensor's principal value of largest size. A coupling is the size of eQVzz/h, for the isotope's tabulated quadrupole moment Q (Stone, IAEA, INDC(NDS)-0833, 2021). A site's number counts its element's sites in the structure's order."], "caution": "Some of these results are doubtful; see the notes after them.", "structure": {"cell": {"a": 5.655, "c": 8.514}, "sites": [["La", "2e", 0, 0, 0.2141], ["Rh", "3f", 0.5, 0, 0], ["Rh", "6i", 0.5, 0, 0.3369], ["B", "2d", "1/3", "2/3", 0.5], ["B", "4h", "1/3", "2/3", 0.1662]], "relaxed_in": "r²SCAN", "starting_structure": "a calculated one from the Materials Project"}, "values": {"sites": {"La": {"Vzz_1e21_V_per_m2": 19.9, "asymmetry": 0.0, "isotope": "139La", "quadrupole_coupling_size_MHz": 98.9, "highest_NQR_line_MHz": 21.2}, "Rh1": {"Vzz_1e21_V_per_m2": 0.83, "asymmetry": 0.2}, "Rh2": {"Vzz_1e21_V_per_m2": 4.43, "asymmetry": 0.33}, "B1": {"Vzz_1e21_V_per_m2": 0.13, "asymmetry": 0.0, "Vzz_axis": "along c", "isotope": "11B", "quadrupole_coupling_size_MHz": 0.123, "highest_NQR_line_MHz": 0.062}, "B2": {"Vzz_1e21_V_per_m2": 0.22, "asymmetry": 0.0, "Vzz_axis": "along c", "isotope": "11B", "quadrupole_coupling_size_MHz": 0.211, "highest_NQR_line_MHz": 0.106}}}, "ground_state": {"method": "r²SCAN", "program": "dft", "energy_above_hull_meV_per_atom": 0, "magnetic_order": "none"}, "notes_on_the_results": {"notes": ["By Löwdin's projections, B1's p orbital along the axis of Vzz holds 0.80 electrons, and the two across it 0.86 each on average; B2's p orbital along the axis of Vzz holds 0.79 electrons, and the two across it 0.85 each on average. These counts move charge from anions to cations, so they compare only between sites with like neighbours, and to about 0.03 electron. In our tests an imbalance of under 0.2 electron followed the gradient poorly.", "At La, Rh1 and Rh2, a coarser mesh of k-points may change the gradient by up to a quarter, or by 0.04 × 10²¹ V/m² where it is small."]}, "run_times": {"this_property": ["r²SCAN single point with electric field gradients (17 atoms, 968 k-points): 8 s on 16 vCPUs (AMD EPYC).", "r²SCAN single point with electric field gradients (17 atoms, 486 k-points): 61 s on 4 vCPUs (Intel Xeon).", "r²SCAN single point (17 atoms, 486 k-points): 42 s on 4 vCPUs (Intel Xeon).", "Together these used 9.0 vCPU-minutes."]}}